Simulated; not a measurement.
{"formula": "Ti2IrAu", "space_group": "P4/mmm", "property": "relaxed structure and formation energy", "method": {"name": "r²SCAN", "program": "our DFT code", "known_error": "On alloys and other crystals with few anions or none in our tests, it missed measured formation enthalpies by 0.05 eV per atom and volumes by 1.5% on average. Its competing phases and elements may have used any of our builds. Put on one zero, their energies agreed within 0.13 meV per atom in nine of ten, but about one magnetic run in fifty ended in another state."}, "notes": ["A learned potential took the relaxation's first steps, and DFT finished it. No distortion of lower symmetry was looked for, except any that an order of spins or orbitals brings, so the crystal may be unstable against one.", "The values with spin–orbit coupling rest on a further run, with no atom moved and the spins started along c. All the others leave it out. In our tests on six compounds, our DFT code and VASP differed by 0.01 eV per atom on average in the coupling's effect on the formation energy.", "The hull is built from a list of measured and predicted phases of these elements, in the same method. Most of those were relaxed by a learned potential and then loosely by DFT, which in a few left the potential's cell as it was.", "In our tests the cohesive energies of 22 transition metals missed by 0.4 eV per atom on average, and a compound carries its elements' errors in proportion.", "The states at the Fermi level are averaged over about 0.1 eV.", "The formation energy is relative to ω-Ti (lower in r²SCAN than its usual form), fcc Ir and fcc Au.", "Our list of phases has no other structure of this formula, so none was compared.", "r²SCAN can give a metal moments that are too large, or that the real one lacks, and can choose the wrong order."], "structure": {"cell": {"a": 2.911, "c": 7.5}, "sites": [["Ti", "2g", 0, 0, 0.2309], ["Ir", "1c", 0.5, 0.5, 0], ["Au", "1d", 0.5, 0.5, 0.5]], "relaxed_in": "r²SCAN", "before_relaxation": {"source": "a calculated one from the Alexandria database", "space_group": "P4/mmm", "cell": {"a": 2.949, "c": 7.415}, "sites": [["Ti", "2g", 0, 0, 0.2313], ["Ir", "1c", 0.5, 0.5, 0], ["Au", "1d", 0.5, 0.5, 0.5]]}}, "values": {"formation_energy_eV_per_atom": -0.685, "energy_above_hull_meV_per_atom": 32, "cohesive_energy_eV_per_atom": 5.66, "band_gap_eV": 0.0, "states_at_fermi_level_per_eV_per_atom": 0.85, "unenhanced_sommerfeld_coefficient_mJ_per_K2_per_mol_of_atoms": 2.01, "density_g_per_cm3": 12.67, "volume_Å3_per_atom": 15.89, "magnetic_order": "antiferromagnetic", "kind_of_order_is_decided_in_this_method": true, "net_moment_μB_per_formula_unit": 0.0, "formation_energy_with_spin_orbit_eV_per_atom": -0.7, "band_gap_with_spin_orbit_eV": 0.0, "states_at_fermi_level_with_spin_orbit_per_eV_per_atom": 0.83, "dimensions_of_bonding": 3, "is_polar": false, "nearest_neighbours_Å": {"Ti–Ir": 2.69, "Ti–Au": 2.88}, "neighbours": {"Ti": "4 Ir at 2.69 Å, 4 Au at 2.88 Å and 4 Ti at 2.91 Å [cuboctahedron]", "Ir": "8 Ti at 2.69 Å and 4 Ir at 2.91 Å [cuboctahedron]", "Au": "8 Ti at 2.88 Å and 4 Au at 2.91 Å [cuboctahedron]"}, "shortest_distances_of_other_pairs_Å": {"Ir–Au": 3.75}, "lowest_mixture_of_other_formulas": [{"formula": "TiAu", "space_group": "Pmma", "share_of_atoms": 0.5, "formation_energy_eV_per_atom": -0.478, "structure_is_from": "the Materials Project"}, {"formula": "TiIr", "space_group": "Cmmm", "share_of_atoms": 0.5, "formation_energy_eV_per_atom": -0.957, "structure_is_from": "OQMD"}], "energy_above_that_mixture_meV_per_atom": 32}, "run_times": {"relaxation_and_ground_state": ["The learned potential PET-MAD, first guess at the structure, which DFT may not use (4 atoms): 17 s on 4 vCPUs (AMD EPYC).", "Our DFT code, r²SCAN single point, 13 runs: from 5 s (4 atoms, 726 k-points, light settings) to 33 s (8 atoms, 384 k-points, spin-polarised, light settings) on 4 vCPUs (AMD EPYC), summing to 2.7 min.", "Our DFT code, r²SCAN single point, 2 runs (8 atoms, spin-polarised): 14 s (720 k-points) and 18 s (1,536 k-points) on 16 vCPUs (AMD EPYC).", "Our DFT code, r²SCAN relaxation (4 atoms, 588 k-points, spin-polarised, 6 steps): 16 s on 4 vCPUs (AMD EPYC).", "Our DFT code, r²SCAN relaxation, 6 runs (spin-polarised): from 13 s (8 atoms, 324 k-points, 6 steps) to 34 s (8 atoms, 1,536 k-points, 5 steps) on 16 vCPUs (AMD EPYC), summing to 2.2 min.", "Our DFT code, r²SCAN single point, 4 runs (8 atoms, spin-polarised, light settings): from 19 s (384 k-points) to 22 s (400 k-points) on 4 vCPUs (AMD EPYC), summing to 83 s.", "Our DFT code, r²SCAN single point with band energies (8 atoms, 1,536 k-points, bands at 175 k-points, spin-polarised): 21 s on 16 vCPUs (AMD EPYC).", "Our DFT code, r²SCAN single point with density of states (8 atoms, 162 k-points, 1,296-point k-mesh for the density of states, spin-polarised): 13 s on 16 vCPUs (AMD EPYC).", "Our DFT code, r²SCAN+SOC single point with density of states (8 atoms, 162 k-points, 1,296-point k-mesh for the density of states): 29 s on 16 vCPUs (AMD EPYC).", "Together these used 79 vCPU-minutes."]}}